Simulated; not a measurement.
{"formula": "LiAl(CN2)2", "space_group": "Pbcn", "property": "spin–orbit splittings at the band edges", "method": {"name": "r²SCAN with spin–orbit coupling", "program": "dft", "known_error": "In our tests on 11 semiconductors with no atom heavier than tellurium, r²SCAN's split-off energies were typically 5% under the measured ones (in Carrier and Wei, arXiv:cond-mat/0403409), while its gaps are usually too narrow, and its spin splittings have had only one test against measurement (Sakano et al., arXiv:1205.3005)."}, "notes": ["The bands, and so the gap, were made self-consistent with spin–orbit coupling, with no atom moved.", "The crystal has an inversion, which with time reversal keeps every level twofold, so no band's spins are split.", "Coordinates of k are in the reciprocal axes of the conventional cell.", "The remaining notes are on the crystal's structure and ground state.", "The gap in r²SCAN is typically 20 to 30% too narrow, by our tests."], "structure": {"cell": {"a": 9.17, "b": 6.406, "c": 5.381}, "sites": [["Li", "4c", 0, 0.1177, 0.25], ["Al", "4c", 0, 0.6216, 0.25], ["C", "8d", 0.2464, 0.3697, 0.088], ["N", "8d", 0.1138, 0.3986, 0.0659], ["N", "8d", 0.1238, 0.1549, 0.6081]], "relaxed_in": "r²SCAN", "starting_structure": "a calculated one from the Materials Project"}, "values": {"r²SCAN_gap_without_the_coupling_eV": 4.02, "r²SCAN_gap_with_the_coupling_eV": 4.02, "valence_top_at": "near k = (0, 0, 0.17)", "conduction_bottom_at": "near k = (0, 0, 0.33)", "valence_spin_splitting_meV": 0, "valence_spin_splitting_coefficient_α_eV_Å": 0, "conduction_spin_splitting_meV": 0, "conduction_spin_splitting_coefficient_α_eV_Å": 0}, "ground_state": {"method": "r²SCAN", "program": "dft", "energy_above_hull_meV_per_atom": 0, "magnetic_order": "none"}, "notes_on_the_results": {"notes": ["Without the coupling, neither edge is a threefold level that lies clear of the other bands, so no split-off energy is given."]}, "run_times": {"this_property": ["r²SCAN+SOC single point with band energies (32 atoms, 36 k-points, with a search for the band edges over many further k-points): 16 s on 16 vCPUs (AMD EPYC)."]}}